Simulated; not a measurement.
{"material": "amorphous ZrO₂ on Ge", "family": "amorphous insulators on silicon, germanium and other cubic channels", "design": {"channel": "Ge", "host": "Zr", "guest": "Zr", "share": 0.4, "nitrogen": 0}, "what": "one periodic stack of amorphous ZrO₂ and Ge(001), with two interfaces", "formula": "Zr41Ge88O98", "method": "A stack is periodic, with two abrupt interfaces on Ge(001), and has no native oxide, interlayer, hydrogen or fixed charge. The insulator has just enough extra anions to take the electrons of the faces' cut bonds. The insulator was melted and quenched between the faces by the learned potential PET-MAD, with every mass set to 25 u, under restraints that keep the channel whole, its back bonds free of anions, the anions apart and the film unpolarised. Then r²SCAN relaxed it for up to about eight steps at one k-point, with the channel's inner planes held, and lined up the two sides by the potentials at their atoms. The insulator's edges are medians over 6 cells of the glass alone, which PET-MAD quenched and r²SCAN relaxed. They are from PBE0 with 1/ε∞ of exact exchange, in one snapshot of PET-MAD's zero-point and 300 K vibrations. The channel's edges are HSE06's at r²SCAN's lattice, with the valence edge raised as spin–orbit coupling raises r²SCAN's. The code is our DFT code, but for the channel's lattice and spin–orbit shift and the glass's ε∞, which are VASP's.", "check_against_measurements": {"summary": "This method failed its check, against internal photoemission from one group on 12 channels and photoemission from seven groups on silicon. Between channels, a change in the insulator's conduction edge over the channel's valence edge was 0.68 eV off (root mean square), where 0.5 was allowed and predicting no change gives 0.70. A change of insulator was 0.69 eV off for electrons, against 0.64, and 0.87 for holes, against 0.92. Without silica, both were about twice as far off as predicting no change. Against internal photoemission, the conduction edges of insulators other than silica lay 0.5 eV too low on silicon, on average, and 0.5 eV too high on germanium. Barriers for holes were 0.7 eV too high on average, and Al₂O₃'s and HfO₂'s on silicon 0.9 to 2.3 eV too high. Nine of the alloy channels weren't compared, SiGe among them. The channel's gap, which the barrier for electrons subtracts, is unchecked, as are the density, the permittivity and the bonds.", "properties": {}}, "caveats": ["The potential feels no long-range field, and it sets where the ions near the interface end up, and so the interface's dipole. Melting eight pairs again in r²SCAN moved their mean barriers by up to 0.7 eV, and the standard errors leave that out.", "A stack has a gap if r²SCAN gives it over 0.3 eV at its one k-point. The others are averaged in, and the mean is unsound if they are the majority.", "By our own rule, a cell is partly crystallised if its cations' strongest Bragg peak is over half a perfect crystal's. Glassy ones have 0.15 to 0.4 of it, and some lie between.", "The hybrid's gaps of these glasses can miss those of real films by about 2 eV either way. Silica's is 9.9 eV against a measured 8.9 (Afanas'ev and Stesmans, 2000)."], "this_stack": {"electron_barrier_ev": 1.651, "hole_barrier_ev": 3.179, "r2scan_gap_at_one_k_point_ev": 0.812}, "mean_of_all_stacks": {"electron_barrier_ev": 1.911, "hole_barrier_ev": 2.918, "percent_with_a_gap": 100.0}, "partly_crystallised": false, "strongest_bragg_peak_of_the_cations": 0.448, "mean_atom_of_the_channel_faces": {"bonds_to_insulator_anions": 2.125, "bonds_to_insulator_cations": 0.062, "bonds_along_the_face": 0.0, "share_with_under_four_bonds": 0.0}, "largest_force_left_ev_angstrom": 0.08, "quench_ps": 13.8, "structure_from_learned_potential": {"lattice_angstrom": [[11.361, 0.0, 0.0], [0.0, 11.361, 0.0], [0.0, 0.0, 31.404]], "sites_fractional": [["Ge", 0.9811, 0.9736, 0.4606], ["Ge", 0.272, 0.2574, 0.4478], ["Ge", 0.9863, 0.4696, 0.4578], ["Ge", 0.2697, 0.77, 0.4431], ["Ge", 0.4828, 0.9682, 0.4529], ["Ge", 0.7713, 0.2583, 0.4663], ["Ge", 0.4734, 0.4668, 0.4509], ["Ge", 0.7758, 0.7607, 0.4499], ["Ge", 0.1235, 0.3683, 0.4083], ["Ge", 0.3858, 0.1184, 0.4063], ["Ge", 0.1211, 0.8831, 0.4064], ["Ge", 0.3764, 0.6162, 0.4051], ["Ge", 0.6301, 0.3613, 0.4126], ["Ge", 0.8744, 0.1219, 0.4149], ["Ge", 0.6276, 0.8673, 0.4075], ["Ge", 0.886, 0.6156, 0.4092], ["Ge", 0.9961, 0.2443, 0.3645], ["Ge", 0.2502, 0.0038, 0.3619], ["Ge", 0.0008, 0.7485, 0.3628], ["Ge", 0.2438, 0.4968, 0.3621], ["Ge", 0.5058, 0.2483, 0.3627], ["Ge", 0.7498, 0.0017, 0.3648], ["Ge", 0.5011, 0.7461, 0.3618], ["Ge", 0.749, 0.4967, 0.3653], ["Ge", 0.125, 0.125, 0.3165], ["Ge", 0.375, 0.375, 0.3165], ["Ge", 0.125, 0.625, 0.3165], ["Ge", 0.375, 0.875, 0.3165], ["Ge", 0.625, 0.125, 0.3165], ["Ge", 0.875, 0.375, 0.3165], ["Ge", 0.625, 0.625, 0.3165], ["Ge", 0.875, 0.875, 0.3165], ["Ge", 0.0, 0.0, 0.2713], ["Ge", 0.25, 0.25, 0.2713], ["Ge", 0.0, 0.5, 0.2713], ["Ge", 0.25, 0.75, 0.2713], ["Ge", 0.5, 0.0, 0.2713], ["Ge", 0.75, 0.25, 0.2713], ["Ge", 0.5, 0.5, 0.2713], ["Ge", 0.75, 0.75, 0.2713], ["Ge", 0.125, 0.375, 0.2261], ["Ge", 0.375, 0.125, 0.2261], ["Ge", 0.125, 0.875, 0.2261], ["Ge", 0.375, 0.625, 0.2261], ["Ge", 0.625, 0.375, 0.2261], ["Ge", 0.875, 0.125, 0.2261], ["Ge", 0.625, 0.875, 0.2261], ["Ge", 0.875, 0.625, 0.2261], ["Ge", 0.0, 0.25, 0.1809], ["Ge", 0.25, 0.0, 0.1809], ["Ge", 0.0, 0.75, 0.1809], ["Ge", 0.25, 0.5, 0.1809], ["Ge", 0.5, 0.25, 0.1809], ["Ge", 0.75, 0.0, 0.1809], ["Ge", 0.5, 0.75, 0.1809], ["Ge", 0.75, 0.5, 0.1809], ["Ge", 0.125, 0.125, 0.1357], ["Ge", 0.375, 0.375, 0.1357], ["Ge", 0.125, 0.625, 0.1357], ["Ge", 0.375, 0.875, 0.1357], ["Ge", 0.625, 0.125, 0.1357], ["Ge", 0.875, 0.375, 0.1357], ["Ge", 0.625, 0.625, 0.1357], ["Ge", 0.875, 0.875, 0.1357], ["Ge", 0.9989, 0.0002, 0.0899], ["Ge", 0.256, 0.2445, 0.093], ["Ge", 0.9998, 0.4994, 0.0904], ["Ge", 0.2529, 0.7507, 0.0893], ["Ge", 0.5073, 0.9979, 0.0887], ["Ge", 0.7475, 0.2533, 0.088], ["Ge", 0.5019, 0.5021, 0.0886], ["Ge", 0.7573, 0.7475, 0.0872], ["Ge", 0.1309, 0.3682, 0.0522], ["Ge", 0.3858, 0.1351, 0.0464], ["Ge", 0.1325, 0.8826, 0.0451], ["Ge", 0.3845, 0.6327, 0.0426], ["Ge", 0.6271, 0.3847, 0.0399], ["Ge", 0.8774, 0.128, 0.0455], ["Ge", 0.6352, 0.8777, 0.0417], ["Ge", 0.8965, 0.6315, 0.0409], ["Ge", 0.0172, 0.2453, 0.0046], ["Ge", 0.2827, 0.9922, 0.0036], ["Ge", 0.0657, 0.73, 0.9941], ["Ge", 0.2519, 0.492, 0.0082], ["Ge", 0.4658, 0.2884, 0.9973], ["Ge", 0.751, 0.0176, 0.9969], ["Ge", 0.5144, 0.7541, 0.9936], ["Ge", 0.7477, 0.525, 0.9954], ["O", 0.0799, 0.1549, 0.8418], ["Zr", 0.127, 0.6446, 0.5362], ["O", 0.3708, 0.4342, 0.8374], ["O", 0.9496, 0.1552, 0.6845], ["O", 0.8511, 0.9048, 0.8357], ["O", 0.8717, 0.8675, 0.4724], ["Zr", 0.8803, 0.5923, 0.7294], ["Zr", 0.5973, 0.4612, 0.6218], ["O", 0.2527, 0.9739, 0.875], ["O", 0.9744, 0.212, 0.9091], ["O", 0.2872, 0.5102, 0.7303], ["O", 0.4164, 0.1148, 0.6527], ["O", 0.4636, 0.7332, 0.7237], ["O", 0.871, 0.376, 0.4754], ["Zr", 0.8995, 0.3745, 0.916], ["O", 0.0062, 0.9889, 0.8962], ["Zr", 0.9474, 0.9017, 0.5809], ["O", 0.0082, 0.5176, 0.9032], ["O", 0.93, 0.3515, 0.9777], ["O", 0.2779, 0.6698, 0.8128], ["O", 0.6428, 0.6383, 0.9786], ["Zr", 0.9559, 0.5636, 0.8414], ["Zr", 0.7415, 0.1785, 0.5825], ["O", 0.5094, 0.2579, 0.8629], ["O", 0.1136, 0.1628, 0.9726], ["O", 0.8229, 0.4982, 0.7847], ["O", 0.5023, 0.1869, 0.7434], ["O", 0.6296, 0.4408, 0.8337], ["O", 0.6642, 0.2951, 0.7726], ["O", 0.8556, 0.0563, 0.6089], ["O", 0.0965, 0.2104, 0.5735], ["O", 0.2756, 0.5233, 0.9039], ["O", 0.4885, 0.2483, 0.9428], ["O", 0.6707, 0.7964, 0.7959], ["Zr", 0.9026, 0.1127, 0.8616], ["O", 0.5031, 0.9514, 0.735], ["Zr", 0.1697, 0.587, 0.7709], ["O", 0.0169, 0.0, 0.5159], ["O", 0.2414, 0.2622, 0.8881], ["O", 0.1316, 0.5705, 0.9819], ["Zr", 0.074, 0.8031, 0.6852], ["O", 0.3432, 0.8965, 0.7958], ["Zr", 0.1732, 0.5212, 0.6725], ["O", 0.8001, 0.8022, 0.5892], ["Zr", 0.3324, 0.8594, 0.7309], ["O", 0.504, 0.5111, 0.9057], ["O", 0.5339, 0.5308, 0.4961], ["O", 0.6931, 0.1218, 0.693], ["Zr", 0.1155, 0.1128, 0.7197], ["O", 0.0523, 0.5322, 0.7219], ["O", 0.7469, 0.0342, 0.8847], ["O", 0.9847, 0.6729, 0.7887], ["O", 0.8606, 0.2918, 0.6065], ["O", 0.3477, 0.3903, 0.9759], ["Zr", 0.6845, 0.1181, 0.7613], ["O", 0.186, 0.7515, 0.7378], ["O", 0.5329, 0.9996, 0.5039], ["Zr", 0.8944, 0.8571, 0.912], ["Zr", 0.3898, 0.6059, 0.8603], ["Zr", 0.4952, 0.344, 0.8019], ["O", 0.3703, 0.8667, 0.4687], ["O", 0.1053, 0.3869, 0.6441], ["Zr", 0.0151, 0.243, 0.6284], ["O", 0.3925, 0.8668, 0.6155], ["O", 0.7423, 0.2092, 0.5188], ["Zr", 0.4617, 0.5561, 0.7087], ["Zr", 0.3877, 0.3624, 0.9024], ["O", 0.2776, 0.0418, 0.7387], ["Zr", 0.6174, 0.6273, 0.538], ["Zr", 0.8511, 0.0072, 0.6798], ["Zr", 0.165, 0.087, 0.5411], ["O", 0.9555, 0.885, 0.647], ["O", 0.0792, 0.9157, 0.8028], ["O", 0.1256, 0.9713, 0.5928], ["Zr", 0.2058, 0.841, 0.8363], ["O", 0.6178, 0.2793, 0.6178], ["Zr", 0.6637, 0.8976, 0.8512], ["O", 0.5758, 0.6242, 0.6547], ["Zr", 0.9332, 0.8627, 0.7785], ["Zr", 0.6635, 0.6018, 0.8018], ["Zr", 0.4109, 0.0684, 0.782], ["Zr", 0.6323, 0.8263, 0.7315], ["Zr", 0.7465, 0.7035, 0.6362], ["O", 0.192, 0.7173, 0.4866], ["O", 0.929, 0.3808, 0.8477], ["O", 0.5139, 0.5108, 0.7702], ["O", 0.7225, 0.6984, 0.4966], ["O", 0.7586, 0.2622, 0.8829], ["O", 0.9729, 0.7291, 0.9465], ["O", 0.0477, 0.5111, 0.5064], ["O", 0.334, 0.0498, 0.5663], ["O", 0.2294, 0.8948, 0.6769], ["O", 0.1177, 0.4671, 0.8141], ["O", 0.5878, 0.0414, 0.8086], ["O", 0.5203, 0.9821, 0.8917], ["O", 0.2666, 0.6422, 0.5741], ["Zr", 0.1444, 0.117, 0.9094], ["O", 0.7142, 0.5628, 0.5885], ["O", 0.4872, 0.5283, 0.5821], ["O", 0.4012, 0.8914, 0.9869], ["O", 0.0179, 0.7569, 0.5582], ["O", 0.8456, 0.9338, 0.9644], ["O", 0.9218, 0.762, 0.721], ["O", 0.2099, 0.1697, 0.4875], ["O", 0.3404, 0.2234, 0.8025], ["O", 0.2783, 0.0334, 0.9484], ["O", 0.3052, 0.7524, 0.887], ["O", 0.5286, 0.764, 0.562], ["Zr", 0.1737, 0.2876, 0.8188], ["O", 0.7608, 0.4903, 0.9383], ["O", 0.7241, 0.7952, 0.9001], ["Zr", 0.5404, 0.2078, 0.6752], ["O", 0.1681, 0.1387, 0.66], ["O", 0.7127, 0.848, 0.6748], ["Zr", 0.4019, 0.6851, 0.6069], ["O", 0.7807, 0.9613, 0.7451], ["O", 0.5534, 0.6807, 0.8515], ["O", 0.0682, 0.7199, 0.8649], ["O", 0.503, 0.7546, 0.9362], ["O", 0.8246, 0.1641, 0.8041], ["O", 0.1038, 0.6657, 0.6497], ["Zr", 0.6131, 0.1486, 0.9042], ["Zr", 0.1478, 0.6421, 0.9162], ["Zr", 0.2773, 0.0134, 0.6295], ["O", 0.6664, 0.1131, 0.9646], ["O", 0.3424, 0.5869, 0.658], ["O", 0.6142, 0.0468, 0.5894], ["O", 0.3665, 0.3658, 0.4714], ["O", 0.7846, 0.6054, 0.8573], ["O", 0.5191, 0.3972, 0.6805], ["Zr", 0.494, 0.9541, 0.5642], ["O", 0.189, 0.775, 0.9579], ["O", 0.0063, 0.966, 0.7247], ["Zr", 0.7739, 0.3417, 0.8206], ["Zr", 0.3777, 0.8968, 0.9193], ["Zr", 0.6434, 0.6243, 0.9099], ["O", 0.8397, 0.5848, 0.668], ["O", 0.6978, 0.6477, 0.7382], ["O", 0.1204, 0.245, 0.76]]}, "structure_after_r2scan": {"lattice_angstrom": [[11.361, 0.0, 0.0], [0.0, 11.361, 0.0], [0.0, 0.0, 31.404]], "sites_fractional": [["Ge", 0.9817, 0.9723, 0.4565], ["Ge", 0.2731, 0.2619, 0.4468], ["Ge", 0.9829, 0.4714, 0.4551], ["Ge", 0.2686, 0.7683, 0.4418], ["Ge", 0.4801, 0.9693, 0.4527], ["Ge", 0.7673, 0.2631, 0.4607], ["Ge", 0.474, 0.4704, 0.4489], ["Ge", 0.7722, 0.7641, 0.4495], ["Ge", 0.1228, 0.3697, 0.4078], ["Ge", 0.3846, 0.1203, 0.4065], ["Ge", 0.1213, 0.8797, 0.4051], ["Ge", 0.3768, 0.6182, 0.4042], ["Ge", 0.6274, 0.365, 0.4103], ["Ge", 0.8757, 0.123, 0.4135], ["Ge", 0.6256, 0.8701, 0.4075], ["Ge", 0.8824, 0.6189, 0.4089], ["Ge", 0.9969, 0.2453, 0.3631], ["Ge", 0.2504, 0.0035, 0.3614], ["Ge", 0.9995, 0.7476, 0.3616], ["Ge", 0.2445, 0.4974, 0.3614], ["Ge", 0.5046, 0.248, 0.3615], ["Ge", 0.7499, 0.0022, 0.3638], ["Ge", 0.5016, 0.7477, 0.361], ["Ge", 0.7491, 0.4981, 0.3638], ["Ge", 0.125, 0.125, 0.3165], ["Ge", 0.375, 0.375, 0.3165], ["Ge", 0.125, 0.625, 0.3165], ["Ge", 0.375, 0.875, 0.3165], ["Ge", 0.625, 0.125, 0.3165], ["Ge", 0.875, 0.375, 0.3165], ["Ge", 0.625, 0.625, 0.3165], ["Ge", 0.875, 0.875, 0.3165], ["Ge", 0.0, 0.0, 0.2713], ["Ge", 0.25, 0.25, 0.2713], ["Ge", 0.0, 0.5, 0.2713], ["Ge", 0.25, 0.75, 0.2713], ["Ge", 0.5, 0.0, 0.2713], ["Ge", 0.75, 0.25, 0.2713], ["Ge", 0.5, 0.5, 0.2713], ["Ge", 0.75, 0.75, 0.2713], ["Ge", 0.125, 0.375, 0.2261], ["Ge", 0.375, 0.125, 0.2261], ["Ge", 0.125, 0.875, 0.2261], ["Ge", 0.375, 0.625, 0.2261], ["Ge", 0.625, 0.375, 0.2261], ["Ge", 0.875, 0.125, 0.2261], ["Ge", 0.625, 0.875, 0.2261], ["Ge", 0.875, 0.625, 0.2261], ["Ge", 0.0, 0.25, 0.1809], ["Ge", 0.25, 0.0, 0.1809], ["Ge", 0.0, 0.75, 0.1809], ["Ge", 0.25, 0.5, 0.1809], ["Ge", 0.5, 0.25, 0.1809], ["Ge", 0.75, 0.0, 0.1809], ["Ge", 0.5, 0.75, 0.1809], ["Ge", 0.75, 0.5, 0.1809], ["Ge", 0.125, 0.125, 0.1357], ["Ge", 0.375, 0.375, 0.1357], ["Ge", 0.125, 0.625, 0.1357], ["Ge", 0.375, 0.875, 0.1357], ["Ge", 0.625, 0.125, 0.1357], ["Ge", 0.875, 0.375, 0.1357], ["Ge", 0.625, 0.625, 0.1357], ["Ge", 0.875, 0.875, 0.1357], ["Ge", 0.9946, 0.0022, 0.0901], ["Ge", 0.251, 0.249, 0.0934], ["Ge", 0.9944, 0.5038, 0.0903], ["Ge", 0.2495, 0.7526, 0.0901], ["Ge", 0.5026, 0.0012, 0.0893], ["Ge", 0.7445, 0.2539, 0.0886], ["Ge", 0.4987, 0.5032, 0.0893], ["Ge", 0.7544, 0.7498, 0.0872], ["Ge", 0.1224, 0.3695, 0.0519], ["Ge", 0.3781, 0.1374, 0.0466], ["Ge", 0.1266, 0.8831, 0.0453], ["Ge", 0.3767, 0.6316, 0.0436], ["Ge", 0.6199, 0.3829, 0.0402], ["Ge", 0.8694, 0.1268, 0.0448], ["Ge", 0.6253, 0.8772, 0.0422], ["Ge", 0.8913, 0.6349, 0.0389], ["Ge", 0.0074, 0.2468, 0.0052], ["Ge", 0.274, 0.995, 0.0051], ["Ge", 0.0597, 0.7367, 0.9926], ["Ge", 0.2436, 0.4937, 0.0086], ["Ge", 0.4568, 0.2887, 0.9977], ["Ge", 0.7379, 0.0155, 0.9977], ["Ge", 0.5009, 0.7533, 0.9961], ["Ge", 0.7351, 0.5276, 0.9981], ["O", 0.0593, 0.1552, 0.8428], ["Zr", 0.1176, 0.6464, 0.5342], ["O", 0.3514, 0.4262, 0.8376], ["O", 0.9319, 0.1418, 0.6806], ["O", 0.8265, 0.8715, 0.8378], ["O", 0.8676, 0.8735, 0.4703], ["Zr", 0.8623, 0.5888, 0.7301], ["Zr", 0.5861, 0.4577, 0.6207], ["O", 0.2299, 0.9636, 0.8768], ["O", 0.9619, 0.2166, 0.9118], ["O", 0.2671, 0.5033, 0.729], ["O", 0.4068, 0.1119, 0.6524], ["O", 0.4441, 0.7262, 0.7231], ["O", 0.8647, 0.3809, 0.472], ["Zr", 0.8831, 0.3769, 0.9185], ["O", 0.981, 0.9923, 0.8965], ["Zr", 0.9434, 0.9035, 0.5803], ["O", 0.9913, 0.5169, 0.9043], ["O", 0.919, 0.3554, 0.9796], ["O", 0.2676, 0.6618, 0.8104], ["O", 0.6279, 0.6381, 0.9808], ["Zr", 0.9392, 0.5592, 0.8419], ["Zr", 0.7337, 0.1778, 0.5751], ["O", 0.4936, 0.2513, 0.8629], ["O", 0.1015, 0.1615, 0.9731], ["O", 0.802, 0.4921, 0.785], ["O", 0.4878, 0.1816, 0.7432], ["O", 0.6072, 0.4387, 0.8344], ["O", 0.6441, 0.2926, 0.7744], ["O", 0.8646, 0.0642, 0.5863], ["O", 0.0932, 0.2106, 0.5721], ["O", 0.2588, 0.5166, 0.9035], ["O", 0.476, 0.2456, 0.9433], ["O", 0.6311, 0.7923, 0.7964], ["Zr", 0.8841, 0.1236, 0.865], ["O", 0.4794, 0.9457, 0.7338], ["Zr", 0.1537, 0.5813, 0.77], ["O", 0.0277, 0.0007, 0.5097], ["O", 0.2269, 0.2548, 0.8882], ["O", 0.1244, 0.5759, 0.9823], ["Zr", 0.0558, 0.8001, 0.6847], ["O", 0.3242, 0.8933, 0.7953], ["Zr", 0.1517, 0.5152, 0.6708], ["O", 0.7969, 0.8004, 0.5928], ["Zr", 0.313, 0.8527, 0.7304], ["O", 0.4869, 0.5047, 0.9059], ["O", 0.5338, 0.5319, 0.495], ["O", 0.6823, 0.1151, 0.6964], ["Zr", 0.096, 0.1111, 0.7185], ["O", 0.0342, 0.5298, 0.7212], ["O", 0.7288, 0.027, 0.882], ["O", 0.961, 0.6665, 0.788], ["O", 0.8451, 0.29, 0.6042], ["O", 0.3381, 0.3904, 0.9764], ["Zr", 0.6654, 0.1157, 0.764], ["O", 0.1637, 0.7483, 0.7384], ["O", 0.5265, 0.9958, 0.5051], ["Zr", 0.8724, 0.8564, 0.9113], ["Zr", 0.3737, 0.5981, 0.8595], ["Zr", 0.4757, 0.3386, 0.8015], ["O", 0.3652, 0.8695, 0.467], ["O", 0.0833, 0.378, 0.6446], ["Zr", 0.9983, 0.2326, 0.6243], ["O", 0.3843, 0.8639, 0.6163], ["O", 0.7269, 0.2173, 0.5128], ["Zr", 0.4416, 0.5486, 0.7071], ["Zr", 0.3725, 0.3566, 0.9031], ["O", 0.2546, 0.0359, 0.7384], ["Zr", 0.6124, 0.6295, 0.537], ["Zr", 0.834, 0.9926, 0.6887], ["Zr", 0.1635, 0.0886, 0.5386], ["O", 0.9439, 0.8973, 0.6479], ["O", 0.0594, 0.9083, 0.8058], ["O", 0.1185, 0.9695, 0.5914], ["Zr", 0.1925, 0.8343, 0.8355], ["O", 0.6073, 0.2775, 0.6173], ["Zr", 0.6382, 0.8853, 0.8528], ["O", 0.5574, 0.6215, 0.6546], ["Zr", 0.9153, 0.8521, 0.7816], ["Zr", 0.6435, 0.5978, 0.8025], ["Zr", 0.3916, 0.0645, 0.7799], ["Zr", 0.6078, 0.8205, 0.7322], ["Zr", 0.7304, 0.702, 0.6366], ["O", 0.1967, 0.7113, 0.4861], ["O", 0.9093, 0.3773, 0.8496], ["O", 0.4951, 0.5065, 0.7697], ["O", 0.7168, 0.7071, 0.4972], ["O", 0.7431, 0.2574, 0.8854], ["O", 0.969, 0.7357, 0.944], ["O", 0.0419, 0.5116, 0.5044], ["O", 0.3282, 0.0466, 0.567], ["O", 0.2138, 0.8872, 0.6761], ["O", 0.0977, 0.4626, 0.8133], ["O", 0.5651, 0.0356, 0.8087], ["O", 0.5007, 0.9716, 0.8933], ["O", 0.2516, 0.6462, 0.5754], ["Zr", 0.1286, 0.1131, 0.9102], ["O", 0.7029, 0.564, 0.5891], ["O", 0.4766, 0.5269, 0.5813], ["O", 0.3901, 0.8919, 0.9886], ["O", 0.0063, 0.7641, 0.5497], ["O", 0.829, 0.9289, 0.9649], ["O", 0.9037, 0.7617, 0.7203], ["O", 0.2171, 0.1783, 0.4887], ["O", 0.3223, 0.2196, 0.8013], ["O", 0.2618, 0.0287, 0.9495], ["O", 0.2898, 0.7429, 0.8854], ["O", 0.5211, 0.7627, 0.5629], ["Zr", 0.156, 0.2842, 0.8189], ["O", 0.7449, 0.49, 0.9411], ["O", 0.7012, 0.7893, 0.9033], ["Zr", 0.5333, 0.204, 0.6731], ["O", 0.1552, 0.132, 0.6596], ["O", 0.6982, 0.8472, 0.6769], ["Zr", 0.391, 0.6816, 0.6068], ["O", 0.7617, 0.9531, 0.7499], ["O", 0.5362, 0.6777, 0.8539], ["O", 0.0599, 0.7055, 0.8615], ["O", 0.4802, 0.7457, 0.939], ["O", 0.8044, 0.1642, 0.8063], ["O", 0.0813, 0.6627, 0.6491], ["Zr", 0.5941, 0.1387, 0.9044], ["Zr", 0.1349, 0.6389, 0.9156], ["Zr", 0.2659, 0.0093, 0.6291], ["O", 0.6521, 0.1077, 0.9643], ["O", 0.3233, 0.5805, 0.6569], ["O", 0.6106, 0.0471, 0.5896], ["O", 0.3667, 0.3713, 0.4696], ["O", 0.7663, 0.598, 0.8578], ["O", 0.5063, 0.3934, 0.6797], ["Zr", 0.488, 0.9528, 0.5651], ["O", 0.1853, 0.7769, 0.9554], ["O", 0.9867, 0.965, 0.7283], ["Zr", 0.752, 0.3413, 0.8227], ["Zr", 0.3535, 0.8847, 0.9222], ["Zr", 0.6241, 0.62, 0.9125], ["O", 0.8188, 0.5818, 0.6692], ["O", 0.6836, 0.6477, 0.7401], ["O", 0.1038, 0.2417, 0.7599]]}, "definitions": "The barrier for holes is the channel's valence edge less the insulator's, and that for electrons is the insulator's conduction edge less the channel's. By our own rule, the glass's valence edge passes over one filled level for every 20 anions, which in oxides usually puts it 0.2 to 0.7 eV under the highest, and with nitrogen can put it further. Its conduction edge passes over up to as many empty levels that are spread over fewer than ten atoms.", "run_times": ["r²SCAN and HSE06 on the channel's crystal in our DFT code (8 atoms): 44 s on 16 vCPUs (Intel Xeon).", "melt, quench and vibrations of the glass with PET-MAD, 6 runs (99 atoms): 888 to 1,535 s each on 4 vCPUs (AMD EPYC, Intel Xeon).", "r²SCAN relaxation of the glass in our DFT code, 6 runs (99 atoms): 70 to 394 s each on 16 vCPUs (AMD EPYC, Intel Xeon).", "levels of the glass in our DFT code, once with HSE06 and twice with dielectric-dependent PBE0, 6 runs (99 atoms): 195 to 486 s each on 16 vCPUs (AMD EPYC, Intel Xeon).", "melt and quench of the insulator on the channel with PET-MAD, 10 runs (227 atoms): 571 to 2,848 s each on 16 vCPUs (AMD EPYC, Intel Xeon).", "r²SCAN relaxation of the stack in our DFT code, 10 runs (227 atoms): 217 to 574 s each on 16 vCPUs (AMD EPYC, Intel Xeon)."]}